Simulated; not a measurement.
{"property": "hyperfine couplings of a paramagnetic defect, as ESR and ENDOR would see them", "host": "monoclinic HfO₂", "formula": "HfO2", "defect": "C on a site of O next to Sc on a site of Hf", "symbol": "C_O–Sc_Hf", "charge": 0, "spin_S": "1/2", "lies_on": "site 2 of O's 2 kinds (3 Hf at a mean 2.08 Å in the crystal)", "method": "Every coupling is calculated by DFT, and not measured, in the plane-wave PAW program VASP 6.6.1 (a patched build), with the tensors as in Szász, Hornos, Marsman and Gali (Phys. Rev. B 88, 075202). Each is under its method's name: the screened hybrid HSE06; DD-PBE0, an unscreened hybrid with a share of 1/ε∞ = 0.22 of exact exchange (with ε∞ from r²SCAN in our DFT code); the meta-GGA r²SCAN; or the GGA PBEsol. With less exact exchange a trapped carrier tends to spread further. The cell has 144 sites, on r²SCAN's lattice from our DFT code, with the Γ point alone, a cutoff of 400 eV and the PAW files C, Hf_sv, O and Sc_sv. The starting structure and the spin came from an earlier search over sites, shapes and spins, in r²SCAN and HSE06 in our DFT code. HSE06 relaxed it at that spin, aiming at forces under 0.05 eV/Å. Each method was then made self-consistent at that one structure and spin, from HSE06's orbitals. The contact term includes VASP's perturbative term for the core's polarisation at C, O and Sc, which VASP finds with a GGA's potential in every method. It leaves out the frozen core's polarisation at Hf. No quadrupole coupling is given for Hf, as the field gradient there depends too much on the PAW file or on spin–orbit coupling. The calculation is scalar-relativistic, with no spin–orbit coupling, and so has no g shift and no orbital term. It has no vibrations either. Nuclear spins, moments and abundances are from EasySpin's table, after Stone (IAEA INDC(NDS)-0658 and 0650).", "lab_check": "For nuclei other than transition-metal guests' own, the method passed its check against 73 measured couplings of 45 centres: HSE06's median error in a coupling's size was 7%, with 65 within 30%. DD-PBE0's was 7%, r²SCAN's 10% and PBEsol's 19%. HSE06's median error in 16 measured quadrupole couplings' sizes was 8%, and 58 of 71 centres had the point group of their source's model. Signs weren't checked, and many of the measured values were read from abstracts or from others' tables. Another 8 measured centres have no finished calculation.", "known_error": "In tests in HSE06 on a few centres, the largest coupling of the atom with the most spin changed by up to 7% in a cell twice as large (5 centres, in SiC, AlN, Si₃N₄ and HfO₂), by up to 3% with a higher cutoff and finer grids (9 centres), and by under 1% when relaxed further (10). In the first two of those tests, weaker couplings changed by up to 11% and 6%. All of those were at the Γ point. For five more centres in smaller cells of InGaZnO₄, In₂O₃ and ZnO, three of them at a mean-value point, the higher cutoff and finer grids changed none by over 4%. In narrower gaps the spin reaches further, and the errors are larger: for Se⁺ in Si, in PBEsol, 512 sites on a mesh changed the nearest Si's coupling by about 20%, and a weaker one by over a factor of two. Each PAW file was tested on a few small radicals or free ions, against all-electron X2C in PySCF in the same functional, with the coupling's operator by our own code. Each isotope below has VASP's error in a for the worst test with s-like spin, and for the worst with pure p or d spin, whose a comes from polarisation alone, where there was such a test. Those errors are percentages of the all-electron HSE06 value, and a positive one lies on the side away from zero. With p or d spin, much of r²SCAN's and PBEsol's difference from HSE06 in a is this error in the core's treatment, so b and the atoms' spins compare the functionals more fairly. The field gradients weren't tested in that way. Quadrupole couplings of B, Zn, Ga, Ge and In may be somewhat off. Searching 61 defects again, with three times the random moves, found a lower state at 7 of their 183 stable charges (4%).", "definitions": "Couplings are for H = S·A·I, with the state's whole spin S, and include the sign of the isotope's magnetic moment. The isotropic part a is the contact term. The axial part b is half of the dipolar principal value of largest size, so an axial tensor has a + 2b along its axis and a − b across it. At g = 2, 28.0 MHz splits a line by 1 mT. Vzz is the electric field gradient's principal value of largest size, and η is |Vxx − Vyy|/|Vzz|. In the methods other than HSE06, b and Vzz are from the principal values whose axes lie nearest to HSE06's. An atom's spin is the net spin, in electrons, of all the space that is nearer to it than to any other atom, so a vacancy's is shared among its neighbours. The parts by angular momentum are those within its PAW sphere, which misses much of a diffuse orbital and can take in some of a neighbour's. Places are in Å from the defect's middle. They and the axes are in the Cartesian frame of the primitive cell below. A small v is a vacancy.", "structure_in_HSE06": {"in_words": "One C lies 0.94 Å from a 3-fold site of O, with 1 O at 1.39 Å, 2 Hf at 2.25 to 2.49 Å and 1 Sc at 2.29 Å. One Sc lies on a 7-fold site of Hf, with 6 O at 2.11 to 2.22 Å and 1 C at 2.29 Å. Those two atoms are 2.29 Å apart.", "atoms_as_element_x_y_z_spin": ["C -1.12 -0.16 0.17 0.64", "Sc 1.12 0.16 -0.17 0.01", "O -0.64 1.09 0.54 0.11", "O 2.09 -1.35 -1.31 0.00", "O 2.60 1.37 -1.11 0.00", "O 1.67 -1.27 1.34 0.01", "O 0.24 0.88 -2.01 0.00", "O 1.99 1.32 1.52 0.00", "Hf -1.93 -2.24 0.42 0.01", "Hf -1.48 -0.13 -2.29 0.07", "O -2.65 1.42 -1.13 0.03", "O -2.99 -1.31 -1.30 0.03", "O -1.24 -1.80 2.35 0.04", "O -3.08 1.30 1.56 0.00", "O -3.60 -1.27 1.37 0.00"]}, "spin_on_all_atoms_by_element": {"HSE06": {"C": 0.65, "Hf": 0.1, "O": 0.24, "Sc": 0.01}, "DD-PBE0": {"C": 0.64, "Hf": 0.1, "O": 0.25, "Sc": 0.01}, "r²SCAN": {"C": 0.64, "Hf": 0.1, "O": 0.25, "Sc": 0.01}, "PBEsol": {"C": 0.58, "Hf": 0.12, "O": 0.28, "Sc": 0.01}}, "isotopes": {"¹³C": {"I": "1/2", "γ/2π_MHz/T": 10.708, "natural_abundance_percent": 1.07, "tests_on_radicals": {"with s-like spin": {"all_electron_a_in_HSE06_MHz": 288, "VASP's_error_percent": {"HSE06": 1, "r²SCAN": 9, "PBEsol": 5}}, "with pure p spin": {"all_electron_a_in_HSE06_MHz": 83.2, "VASP's_error_percent": {"HSE06": 5, "r²SCAN": 40, "PBEsol": 19}}, "VASP's_error_in_b_in_HSE06_percent": 3}}, "⁴⁵Sc": {"I": "7/2", "γ/2π_MHz/T": 10.359, "Q_barn": -0.22, "natural_abundance_percent": 100.0, "tests_on_radicals": {"with pure d spin": {"all_electron_a_in_HSE06_MHz": -230, "VASP's_error_percent": {"HSE06": 3, "r²SCAN": -24, "PBEsol": 4}}, "with s-like spin": {"all_electron_a_in_HSE06_MHz": 1569, "VASP's_error_percent": {"HSE06": -4, "r²SCAN": 1, "PBEsol": -4}}, "VASP's_error_in_b_in_HSE06_percent": 13}}, "¹⁷⁷Hf": {"I": "7/2", "γ/2π_MHz/T": 1.728, "Q_barn": 3.37, "natural_abundance_percent": 18.6, "tests_on_radicals": {"with pure d spin": "none", "with s-like spin": {"all_electron_a_in_HSE06_MHz": 511, "VASP's_error_percent": {"HSE06": 10, "r²SCAN": 10, "PBEsol": 12}}, "VASP's_error_in_b_in_HSE06_percent": -7}}, "¹⁷O": {"I": "5/2", "γ/2π_MHz/T": -5.774, "Q_barn": -0.0256, "natural_abundance_percent": 0.038, "tests_on_radicals": {"with s-like spin": {"all_electron_a_in_HSE06_MHz": -275, "VASP's_error_percent": {"HSE06": 3, "r²SCAN": 15, "PBEsol": 6}}, "with pure p spin": {"all_electron_a_in_HSE06_MHz": -58.8, "VASP's_error_percent": {"HSE06": 5, "r²SCAN": 69, "PBEsol": 19}}, "VASP's_error_in_b_in_HSE06_percent": 2}}}, "about_the_shells": "No symmetry was imposed on the runs. The approximate point group has those of the crystal's operations that keep the nearby atoms within 0.07 Å (0.2 Å in a flexible network, if its bonds match), and the main spins and their couplings within 15%, in HSE06 or on a mesh if one was run. Spins and tensors are averaged over it, since the supercell and its k-point often have less symmetry than the defect. Where they split like nuclei by more than that, the group found is too low. A shell is the nuclei of one element that lie about as far from the defect's middle and whose principal values match within about 5% of the largest, by symmetry or by chance. Its values are their mean, and its place, neighbours and axis are those of one of them. Only the defect's own atoms, those with the most spin and the most strongly coupled are given, and none that lies nearly as close to the defect's image in the next cell. The values are for one frozen structure, whose spin can be gathered on fewer atoms than ESR finds. A real centre that hops or tunnels between like distortions shows their average, and one on another of the host's sites may differ.", "approximate_point_group": "C1", "shells": [{"nucleus": "¹³C", "count": 1, "role": "the defect's own and the one with the most spin in HSE06", "place_Å": "-1.12 -0.16 0.17", "neighbours": "1 O at 1.39 Å, 2 Hf at 2.25 to 2.49 Å and 1 Sc at 2.29 Å", "spin_on_each_atom": {"HSE06": 0.645, "DD-PBE0": 0.64, "r²SCAN": 0.642, "PBEsol": 0.585}, "spin_in_its_sphere_in_HSE06": {"s": 0.02, "p": 0.328}, "isotropic_a_MHz": {"HSE06": 63.6, "DD-PBE0": 61.2, "r²SCAN": 124, "PBEsol": 47.6}, "core's_part_of_a_in_HSE06_MHz": -70.6, "axial_b_MHz": {"HSE06": 59.9, "DD-PBE0": 59.7, "r²SCAN": 62.4, "PBEsol": 53.7}, "principal_values_in_HSE06_MHz": [183, 8.45, -1.14], "axis_of_b_in_HSE06": "0.53 -0.43 0.73"}, {"nucleus": "⁴⁵Sc", "count": 1, "role": "the defect's own", "place_Å": "1.12 0.16 -0.17", "from_the_nearest_atom_with_the_most_spin_Å": 2.29, "neighbours": "6 O at 2.11 to 2.22 Å and 1 C at 2.29 Å", "spin_on_each_atom": {"HSE06": 0.011, "DD-PBE0": 0.011, "r²SCAN": 0.01, "PBEsol": 0.011}, "spin_in_its_sphere_in_HSE06": {"s": 0.001, "p": 0.002, "d": 0.006}, "isotropic_a_MHz": {"HSE06": 8.92, "DD-PBE0": 8.96, "r²SCAN": 8.21, "PBEsol": 9.22}, "core's_part_of_a_in_HSE06_MHz": -0.79, "axial_b_MHz": {"HSE06": 3.08, "DD-PBE0": 3.06, "r²SCAN": 3.09, "PBEsol": 2.79}, "principal_values_in_HSE06_MHz": [15.1, 6.64, 5.06], "axis_of_b_in_HSE06": "0.82 0.54 -0.21", "quadrupole_coupling_eQVzz/h_MHz": {"HSE06": -8.87, "DD-PBE0": -8.86, "r²SCAN": -9.41, "PBEsol": -8.5}, "η_in_HSE06": 0.47}, {"nucleus": "¹⁷⁷Hf", "count": 1, "place_Å": "-1.48 -0.13 -2.29", "from_the_nearest_atom_with_the_most_spin_Å": 2.49, "neighbours": "6 O at 2.01 to 2.29 Å and 1 C at 2.49 Å", "spin_on_each_atom": {"HSE06": 0.073, "DD-PBE0": 0.073, "r²SCAN": 0.073, "PBEsol": 0.077}, "spin_in_its_sphere_in_HSE06": {"s": 0.002, "p": 0.004, "d": 0.056}, "isotropic_a_MHz": {"HSE06": 82.3, "DD-PBE0": 82.3, "r²SCAN": 78.5, "PBEsol": 80.8}, "axial_b_MHz": {"HSE06": 6.85, "DD-PBE0": 6.92, "r²SCAN": 6.44, "PBEsol": 6.9}, "principal_values_in_HSE06_MHz": [96.0, 75.5, 75.4], "axis_of_b_in_HSE06": "0.33 -0.03 0.94"}, {"nucleus": "¹⁷O", "count": 1, "place_Å": "-0.64 1.09 0.54", "from_the_nearest_atom_with_the_most_spin_Å": 1.39, "neighbours": "1 C at 1.39 Å, 1 Sc at 2.11 Å and 2 Hf at 2.23 to 2.73 Å", "spin_on_each_atom": {"HSE06": 0.111, "DD-PBE0": 0.112, "r²SCAN": 0.109, "PBEsol": 0.121}, "spin_in_its_sphere_in_HSE06": {"s": 0.002, "p": 0.079}, "isotropic_a_MHz": {"HSE06": -13.4, "DD-PBE0": -12.6, "r²SCAN": -24.2, "PBEsol": -5.74}, "core's_part_of_a_in_HSE06_MHz": 14.7, "axial_b_MHz": {"HSE06": -18.5, "DD-PBE0": -18.6, "r²SCAN": -17.4, "PBEsol": -19.2}, "principal_values_in_HSE06_MHz": [-50.4, 6.21, 4.04], "axis_of_b_in_HSE06": "0.41 -0.37 0.84", "quadrupole_coupling_eQVzz/h_MHz": {"HSE06": -8.06, "DD-PBE0": -8.02, "r²SCAN": -8.04, "PBEsol": -7.37}, "η_in_HSE06": 0.48}, {"nucleus": "¹⁷⁷Hf", "count": 1, "place_Å": "-2.03 2.83 0.32", "from_the_nearest_atom_with_the_most_spin_Å": 3.13, "neighbours": "7 O at 2.03 to 2.23 Å", "spin_on_each_atom": {"HSE06": 0.011, "DD-PBE0": 0.011, "r²SCAN": 0.012, "PBEsol": 0.013}, "spin_in_its_sphere_in_HSE06": {"s": 0.001, "p": 0.001, "d": 0.009}, "isotropic_a_MHz": {"HSE06": 25.0, "DD-PBE0": 25.3, "r²SCAN": 25.0, "PBEsol": 27.6}, "axial_b_MHz": {"HSE06": 1.62, "DD-PBE0": 1.65, "r²SCAN": 1.5, "PBEsol": 1.8}, "principal_values_in_HSE06_MHz": [28.2, 23.4, 23.3], "axis_of_b_in_HSE06": "0.74 -0.66 -0.14"}, {"nucleus": "¹⁷O", "count": 1, "place_Å": "-1.24 -1.80 2.35", "from_the_nearest_atom_with_the_most_spin_Å": 2.73, "neighbours": "3 Hf at 2.04 to 2.11 Å", "spin_on_each_atom": {"HSE06": 0.04, "DD-PBE0": 0.04, "r²SCAN": 0.041, "PBEsol": 0.045}, "spin_in_its_sphere_in_HSE06": {"s": 0.002, "p": 0.029}, "isotropic_a_MHz": {"HSE06": -12.8, "DD-PBE0": -12.5, "r²SCAN": -14.7, "PBEsol": -10.3}, "core's_part_of_a_in_HSE06_MHz": 4.96, "axial_b_MHz": {"HSE06": -6.2, "DD-PBE0": -6.24, "r²SCAN": -6.54, "PBEsol": -6.72}, "principal_values_in_HSE06_MHz": [-25.2, -6.68, -6.5], "axis_of_b_in_HSE06": "-0.33 -0.62 0.71", "quadrupole_coupling_eQVzz/h_MHz": {"HSE06": 1.07, "DD-PBE0": 1.03, "r²SCAN": 0.87, "PBEsol": 0.74}, "η_in_HSE06": 0.63}, {"nucleus": "¹⁷O", "count": 1, "place_Å": "-2.99 -1.31 -1.30", "from_the_nearest_atom_with_the_most_spin_Å": 2.64, "neighbours": "4 Hf at 2.16 to 2.24 Å", "spin_on_each_atom": {"HSE06": 0.03, "DD-PBE0": 0.03, "r²SCAN": 0.03, "PBEsol": 0.033}, "spin_in_its_sphere_in_HSE06": {"s": 0.002, "p": 0.021}, "isotropic_a_MHz": {"HSE06": -14.1, "DD-PBE0": -13.9, "r²SCAN": -14.9, "PBEsol": -12.0}, "core's_part_of_a_in_HSE06_MHz": 3.56, "axial_b_MHz": {"HSE06": -4.77, "DD-PBE0": -4.79, "r²SCAN": -4.84, "PBEsol": -5.0}, "principal_values_in_HSE06_MHz": [-23.7, -9.44, -9.27], "axis_of_b_in_HSE06": "0.68 0.29 0.67", "quadrupole_coupling_eQVzz/h_MHz": {"HSE06": -0.95, "DD-PBE0": -0.97, "r²SCAN": -1.04, "PBEsol": -0.98}, "η_in_HSE06": 0.68}, {"nucleus": "¹⁷O", "count": 1, "place_Å": "-2.65 1.42 -1.13", "from_the_nearest_atom_with_the_most_spin_Å": 2.55, "neighbours": "4 Hf at 2.11 to 2.27 Å", "spin_on_each_atom": {"HSE06": 0.031, "DD-PBE0": 0.031, "r²SCAN": 0.031, "PBEsol": 0.032}, "spin_in_its_sphere_in_HSE06": {"s": 0.002, "p": 0.018}, "isotropic_a_MHz": {"HSE06": -13.5, "DD-PBE0": -13.2, "r²SCAN": -15.6, "PBEsol": -10.2}, "core's_part_of_a_in_HSE06_MHz": 2.91, "axial_b_MHz": {"HSE06": -4.19, "DD-PBE0": -4.21, "r²SCAN": -4.46, "PBEsol": -4.29}, "principal_values_in_HSE06_MHz": [-21.9, -9.37, -9.27], "axis_of_b_in_HSE06": "-0.45 0.76 -0.47", "quadrupole_coupling_eQVzz/h_MHz": {"HSE06": -1.09, "DD-PBE0": -1.08, "r²SCAN": -1.09, "PBEsol": -1.0}, "η_in_HSE06": 0.97}], "agreement_between_methods": {"about": "Each is against HSE06. The overlap is 1 − Σ|s − s′|/Σ(|s| + |s′|) over all atoms, and is 1 where their spins are the same. The counts and the mean are over the shells above that have a principal value of 5 MHz or more in HSE06, and the mean is of the changes' sizes, in the principal value whose axis lies nearest to that of HSE06's largest. DD-PBE0 has nearly HSE06's share of exact exchange in this host, so their agreement is little test.", "DD-PBE0": {"overlap_of_the_atoms'_spins": 1.0, "shells_with_the_same_sign_of_a": "8 of 8", "same_strongest_shell": true, "mean_change_in_the_largest_principal_value_percent": 1}, "r²SCAN": {"overlap_of_the_atoms'_spins": 0.99, "shells_with_the_same_sign_of_a": "8 of 8", "same_strongest_shell": true, "mean_change_in_the_largest_principal_value_percent": 11}, "PBEsol": {"overlap_of_the_atoms'_spins": 0.94, "shells_with_the_same_sign_of_a": "8 of 8", "same_strongest_shell": true, "mean_change_in_the_largest_principal_value_percent": 9}}, "host_crystal": {"space_group": "P2_1/c", "primitive_cell_Å": ["5.1136 0.0000 -0.0068", "0.0000 5.1816 0.0000", "-0.8647 0.0000 5.2237"], "supercell_matrix": [[-1, 2, -1], [1, 2, 1], [2, -1, -1]], "nearest_image_Å": 12.4}, "run_times": ["a rough start in PBEsol or PBEsol+U, an HSE06 relaxation, and the couplings in HSE06 and then in the three other methods, in VASP (144 atoms): 9,238 s on 16 vCPUs (AMD EPYC)."]}